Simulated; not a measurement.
{"formula": "CuCdGaS3", "space_group": "Cm", "property": "surface energy and band edges", "of": {"face": "(5 1 -2)", "terminations": ["S, with CuCdGaS at 0.13 Å beneath it as cut", "S, with CuCdGaS at 0.17 Å beneath it as cut"]}, "method": {"name": "r²SCAN on a slab", "program": "dft"}, "notes": ["The slab's two sides differ, so its energy and stress are their means, and any pair of numbers is in the order of the terminations.", "The slab is bare and stoichiometric. A learned potential (PET-OMat) chose its cut.", "The remaining notes are on the crystal's structure and ground state.", "r²SCAN puts Cu's and Ag's filled d levels too high, so such a compound's gap is typically 0.6 to 1.1 eV too narrow, and can close."], "caution": "Some of these results are doubtful; see the notes after them.", "structure": {"cell": {"a": 12.859, "b": 3.847, "c": 5.548, "beta": 115.39}, "sites": [["Cu", "2a", 0, 0, 0], ["Cd", "2a", 0.3315, 0, 0.3166], ["Ga", "2a", 0.6579, 0, 0.6318], ["S", "2a", 0.1497, 0, 0.87], ["S", "2a", 0.5075, 0, 0.2279], ["S", "2a", 0.8307, 0, 0.6121]], "relaxed_in": "r²SCAN", "starting_structure": "a calculated one, made by putting other elements into a structure from the Materials Project or the Crystallography Open Database and relaxing it with the learned potential PET-OMat", "slab": {"atoms": 54, "thickness_A": 17.5, "surface_cell": {"a": 6.73, "b": 9.49, "gamma": 90.6}}}, "values": {"mean_surface_energy_J_per_m2": null, "ionisation_energy_eV": null, "electron_affinity_eV": null}, "ground_state": {"method": "r²SCAN", "program": "dft", "energy_above_hull_meV_per_atom": 28, "magnetic_order": "none"}, "notes_on_the_results": {"notes": ["As cut, the slab has an electric field inside, from a polar cut or from charge that passes between its sides, and it wasn't relaxed. Another termination of this face needn't have one. Such a field tilts a slab's levels, and makes its energy depend on its thickness. So its figures are unreliable, and none is given as a value.", "The cut breaks 3.1 Cd–S (2.51 to 2.53 Å), 3.1 Cu–S (2.28 to 2.33 Å) and 3.1 Ga–S (2.27 to 2.36 Å) bonds per nm², for the two new faces together."], "on_the_method": {"known_error": "None applies, since it gives no value."}}, "run_times": {"this_property": ["The learned potential PET-OMat, first guess at the structure, which DFT may not use (6 atoms): 14 s on 4 vCPUs (AMD EPYC).", "The learned potential PET-OMat, screening and relaxations of candidate slabs, 5 runs (at most 128 atoms): from 41 s (1 face) to 3.0 min (14 faces) on 16 vCPUs, summing to 6.1 min.", "r²SCAN relaxation in a fixed cell, 2 runs (8 k-points, cell with vacuum, 5 steps): 29 s (36 atoms) and 84 s (54 atoms) on 16 vCPUs (AMD EPYC).", "r²SCAN single point, 19 runs: from 12 s (12 atoms, 140 k-points) to 5.2 min (72 atoms, 54 k-points, cell with vacuum) on 16 vCPUs (AMD EPYC), summing to 25 min.", "r²SCAN single point, 7 runs: from 18 s (6 atoms, 324 k-points) to 46 s (12 atoms, 150 k-points) on 4 vCPUs, summing to 3.4 min.", "r²SCAN single point with band energies (54 atoms, 18 k-points, bands at 22 k-points, cell with vacuum): 2.7 min on 16 vCPUs (AMD EPYC).", "r²SCAN single point with band energies, 2 runs (6 atoms, bands at 1 k-point): 9 s (135 k-points) and 10 s (144 k-points) on 4 vCPUs (AMD EPYC).", "HSE06 single point with band energies (6 atoms, 135 k-points, bands at 1 k-point): 22 s on 16 vCPUs (AMD EPYC).", "HSE06 single point (36 atoms, 6 k-points, cell with vacuum): 13 min on 16 vCPUs (AMD EPYC).", "Together these used 13 vCPU-hours.", "These runs were for 7 cuts of its faces together."]}}